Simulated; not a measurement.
{"formula": "AmCm3Zr4O14", "space_group": "R-3m", "property": "magnetic ground state among collinear orders", "method": {"name": "r²SCAN", "program": "dft", "known_error": "On compounds of Ce, Yb and the actinides in our tests, it told rightly whether a magnet has a net moment or is an antiferromagnet in 29 of 41, and gave moments to 30 of 43 that have no magnetic order."}, "notes": ["The moments are spins alone, and a site's is that within a sphere whose radius is about 0.4 of its atom's shortest bond.", "The values with spin–orbit coupling rest on a further run, with no atom moved and the spins started along c. All the others leave it out.", "Nearly all the compounds of Am and Cm from which the hull is built are copies of like elements' compounds, so a missing competing phase is likelier than usual.", "A partly filled 5f shell has several states in r²SCAN, and a calculation can end in one that is up to 0.1 eV per atom above the lowest, with another gap and another ranking of the magnetic orders. In our tests against measurement, r²SCAN bound trivalent americium too weakly, by about 0.8 eV for each Am atom, and tetravalent by 0.4. So it can make americium divalent where it really isn't.", "The moments on americium are the spins alone, without the orbital moment. In trivalent americium, the usual kind, the orbital moment cancels the spin, so americium may really have no moment.", "r²SCAN puts the filled 5f levels of americium too high and the empty ones too low, so the real gap may be much wider than r²SCAN's, as it was by 1.5 to 2 eV in our tests of three dioxides.", "With spin–orbit coupling a gap in r²SCAN is usually too narrow, so it needn't be nearer the real one than the gap without."], "caution": "Some of these results are doubtful; see the notes after them.", "values": {"magnetic_order": "ferrimagnetic", "kind_of_order_is_decided_in_this_method": false, "net_moment_μB_per_formula_unit": 1.0, "magnetisation_T": 0.038, "site_moments_μB": {"Am": -5.4, "Cm": [6.37, -6.38]}, "with_spin_orbit": {"sizes_of_spin_moments_μB": {"Am": 5.21, "Cm": 6.2}, "net_spin_moment_μB_per_formula_unit": 0.99}, "without_it_on_the_same_k_points": {"sizes_of_spin_moments_μB": {"Am": 5.4, "Cm": 6.37}, "net_spin_moment_μB_per_formula_unit": 1.0}, "list_of_orders": [{"order": "the ground state's order (spins opposed in 2/3 of the Am–Cm pairs at 3.77 Å and 2/3 of the Cm–Cm pairs at 6.54 Å)", "energy_meV_per_magnetic_atom": -12.8}, {"order": "spins opposed in 2/3 of the Am–Cm pairs at 3.77 Å and 1/3 of the Cm–Cm pairs at 6.54 Å", "energy_meV_per_magnetic_atom": -12.8}, {"order": "spins opposed in 1/3 of the Am–Cm pairs at 3.77 Å and 2/3 of the Cm–Cm pairs at 6.54 Å", "energy_meV_per_magnetic_atom": -10.2}, {"order": "Am opposed to Cm (spins opposed in all of the Am–Cm pairs at 3.77 Å and none of the Cm–Cm pairs at 6.54 Å)", "energy_meV_per_magnetic_atom": -8.0}, {"order": "parallel spins", "energy_meV_per_magnetic_atom": 0}]}, "structure": {"cell": {"a": 7.549, "c": 18.478}, "sites": [["Am", "3a", 0, 0, 0], ["Cm", "9d", 0.5, 0, 0.5], ["Zr", "3b", 0, 0, 0.5], ["Zr", "9e", 0.5, 0, 0], ["O", "6c", 0, 0, 0.1245], ["O", "18h", 0.14, 0.86, 0.445], ["O", "18h", 0.1399, 0.8601, 0.6954]], "relaxed_in": "r²SCAN", "starting_structure": "a guess, made by putting other elements into another crystal's structure, with its cell estimated from like compounds, by learned potentials and a fit to DFT's volumes"}, "ground_state": {"method": "r²SCAN", "program": "dft", "energy_above_hull_meV_per_atom": 1}, "notes_on_the_results": {"notes": ["By their coarse meshes of k-points, the list's energies can be several meV off.", "The magnetic order is undecided, since the lowest states are too close to rank with confidence. One of them has opposed spins and no net moment, and the values are for another. Spins are opposed in 2/3 of the Am–Cm pairs at 3.77 Å and in 2/3 of the Cm–Cm pairs at 3.77 Å.", "This is the lowest state found from seven collinear starts. The list's distances and energies, per Am or Cm atom, are from rougher runs with fewer k-points, on the structure relaxed from parallel spins. With the full k-points, and relaxed only where that promised a gain, this state lies 12.8 meV per Am or Cm atom below parallel spins. Relaxing this order promised next to no gain, so its structure is the one to which the parallel start relaxed. The gap depends on the order: in r²SCAN and on the same k-points, another state, with opposed spins and no net moment, has a gap that is 0.06 eV wider. The list leaves out further states, from −10.1 up."]}}